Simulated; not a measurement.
{"film": "amorphous In–Ga oxide (In:Ga = 3:1)", "defect": "one Cl in place of an O", "series": "Cl atoms in place of O in amorphous In–Ga oxide (In:Ga = 3:1), from site to site", "method": "Plane-wave PAW DFT in our DFT code, at the one k-point (¼, ¼, ¼) and at the film's own fixed lattice. r²SCAN found the structures, with the middle of a smooth cutoff at 330 eV in the searches and then at 540 eV. HSE06, DD-PBE0 and HISS are single points at those structures, at 510 eV. DD-PBE0 has 1/ε∞ = 0.255 of exact exchange, by the film's calculated ε∞, and HISS is a double range-separated hybrid. An even number of electrons was relaxed without spin, and then tested for a lower magnetic state in r²SCAN, but not in the hybrids. \"HSE06, relaxed\" is no single point, but has each structure converged again in HSE06. At each charge DFT relaxed starting structures about the site. Where a first round of those gave a form of the wanted sort, with an even number of electrons, a learned potential proposed more. The lowest form of that sort was taken, which needn't be the lowest in the cell. Where hops were searched, it then settled, step by step, into any lower minimum that it reaches with its charge kept, either over less than 0.2 eV or, if that minimum is no hop away, by a way no higher than its lowest hop. The film wasn't annealed about it. At +1 it's the ion Cl⁻ at the chosen O's site, or within 2.5 Å of it. At −1, r²SCAN searched for a form that traps two further electrons on metals, of which one lies within 4.2 Å of that site or of the ion. Where there is none, or the level (+1/−1) lies over the conduction edge, it's a shallow donor as far as this search shows, and any such trap is at most metastable. Its starts had the ion at or beside its site, so that form and level are for an ion that has had no time to diffuse away. Parting into a neutral vacancy and a distant ion is often lower, and is estimated apart, where both were calculated. That adds the vacancy's formation energy to that of the added ion that is its cell's lowest in r²SCAN, with no interaction or barrier. Charge 0 wasn't searched, since all three traps of one electron that we tested gave it to the band in a larger cell. A formation energy has the Fermi level at the same method's conduction edge, counts Cl from ½Cl₂ and O from ½O₂ at rest, and has Kumagai and Oba's correction for a charge's images. A level (q/q′) is the Fermi level at which those charges' lowest forms tie. Unless they say otherwise, levels are counted from the same method's conduction edge in the perfect cell, with its atoms at rest, so a positive one is in the band. The valence edge is that cell's highest filled level, and a level under it means that the holes would rather be in the band. Two charges' forms may lie at different places, and what is calculated from both then includes the energy of that move. The edges are from a 2×2×2 mesh through Γ. Electrons that spread over more than a quarter of the atoms are the band's, and give no value. Atoms' charges and spins, lengths and harmonic wavenumbers are r²SCAN's, the last with all but the defect's own atoms held. A free energy adds the ideal gases, those atoms' modes and an O₂'s spin states, less the chosen O's three modes for each O of the film that those atoms include or replace, and no other change in the film's vibrations or edges. To see whether the glass itself had relaxed, each of r²SCAN's forms was undone and relaxed, which can miss a gain. A form one hop away wasn't, and may include one. It's the end of a hop that was recorded, and others may end lower. In, Ga and Zn count as bonded to O, F or N within 2.65, 2.35 and 2.5 Å, and to Cl within 0.35 more. Two anions are bonded within 2.1 Å, or 2.3 with Cl. A metal's count of O leaves out an added O₂. Its bond to O is broken or made if it passes that length by 0.15 Å on both sides. Coordinates are in Å from the middle of the defect's anions, or from the O that has most of a lone hole, as are a form's distances to the chosen site and to other forms. The film's change leaves out any atom that is added or taken out, with its bonds.", "film's_making": "The film is modelled by 8 cubic, periodic and stoichiometric cells of 180 atoms, with no surface and no hydrogen of their own. A learned potential cooled each from a melt, at 10 K/ps from 1,900 to 700 K, at no pressure. r²SCAN relaxed the cells to zero pressure, though a cube keeps a shear stress of about 1 GPa, and aged them: it put a vacancy (neutral, and +2) or a proton at each O, or a hydride beside each metal atom, relaxed, undid that and relaxed again, and kept any form that was over 0.04 eV lower with no O–O or metal–metal bond. A wider search can still find lower ones. A sputtered or ALD film isn't made so, and its structure may differ.", "known_errors": "At 30 sites of ten such defects in three compositions, r²SCAN's search was repeated with up to twice the starts and other random shakes. Of their 55 forms, 51 kept their energy within 0.05 eV. The other four differed by 0.3 to 0.5 eV (20 to 35% of r²SCAN's mean gap), two each way, so a search can miss a lower form. The two that fell were among the five traps beside F or Cl, so the level (+1/−1) may well be too high, there by 0.15 eV. In cells four times as large, relaxed again in r²SCAN at the lower cutoff and with no new search, 55 formation energies moved by 0.13 eV, and 39 levels by 0.12 (root mean squares; both about 9% of that gap). Those of charged added O, of two holes and of two trapped electrons moved by up to 0.5. At the same structures, 16 r²SCAN levels differed in VASP by 0.04 eV, and 47 formation energies by 0.08 (root mean squares; 3 and 6% of that gap). At 15 sites this defect's formation energy at +1 was higher there, by 0.13 eV (9%) on average, for a reason that we haven't traced. From each method's conduction edge, 27 two-electron levels of added O, and of N, F or Cl in an O's place, lay on average 0.60 eV higher in r²SCAN than in the RPA with G₀W₀'s edge, and 0.42 higher in HSE06 (20 and 14% of G₀W₀'s gap). DD-PBE0's and HISS's differed from the RPA's by 2 and 4% of it (root mean squares).", "lab_check": "No energy or level of this defect in an amorphous film was compared with a measurement, so those and their trends with composition are unchecked. In crystals, the enthalpies of making ZnCl₂, GaCl₃ and InCl₃ from their metals' oxides and Cl₂, with O₂ given off, were compared with measured ones, at 298 K and with r²SCAN's harmonic modes. HSE06's were 0.06 eV off for each Cl (a root mean square; 25% of these small enthalpies), within our bar of 0.2 eV, r²SCAN's 28%, DD-PBE0's 24% and HISS's 9%. HSE06's changes between metals were off by 12% of the measured changes, within our bar of 50%. None has dispersion, which would lower these open crystals, so errors may cancel there. HSE06's gap of amorphous InGaZnO₄ is 21% under measured ones, and DD-PBE0's and HISS's are 8 to 9% over.", "cell": {"atoms": "In54 Ga18 O108", "side_Å": 13.26, "film's_density_g/cm³": 6.51}, "site": "cell 7, site 149 (In2Ga2), an O that was chosen at random, apart from its cell's others", "that_O_in_the_perfect_film": {"its_metals_(and_how_many_O_each_has)": "Ga at 1.84 Å (4 O), Ga at 1.98 Å (5 O), In at 2.24 Å (6 O), In at 2.43 Å (6 O)", "Bader_charge_e": -1.31, "electron's_potential_energy_over_the_mean_at_O_eV": -0.29, "atoms_within_3.5_Å_of_it_xyz": "O 0.00 0.00 0.00; Ga -0.95 -1.56 0.16; Ga 1.82 -0.09 -0.77; In -0.03 1.61 1.55; In -1.02 1.34 -1.76; O 1.04 0.73 -2.24; O -0.52 2.65 -0.20; O 2.34 -0.93 1.00; O -2.17 0.75 1.76; O -0.13 -2.77 -0.92; O 0.29 0.14 3.07; O -2.78 -1.54 -0.15; O -1.19 -2.36 1.81; O -1.95 -0.28 -2.68; O 2.03 2.29 1.49; O 2.48 -1.79 -1.53; Ga 1.92 -0.79 2.80"}, "cell's_gap_eV": {"r²SCAN": 1.27, "HSE06": 2.28, "DD-PBE0": 3.02, "HISS": 3.25, "HSE06, relaxed": 2.34}, "calculated_static_permittivity_in_the_correction": 15.0, "charges": [{"charge": "+1", "starting_structures": "26", "it_is": "a chloride ion", "its_anions": [{"atom": "Cl", "its_metals_(and_how_many_O_each_has)": "Ga at 2.29 Å (3 O), In at 2.67 Å (5 O), In at 2.75 Å (4 O)", "Bader_charge_e": -0.62}], "from_the_chosen_site_Å": 0.6, "film's_change": {"furthest_move": "Ga by 2.71 Å", "move_over_0.5_Å": "2 Ga, 14 O and 7 In", "bonds_broken": "15 In–O and 4 Ga–O", "bonds_made": "16 In–O and 2 Ga–O"}, "atoms_within_3.5_Å_xyz": "Cl 0.00 0.00 0.00; Ga -1.24 -1.82 0.64; In -0.27 1.61 2.11; In -1.86 1.59 -1.25; O -1.42 2.46 0.57; O -0.36 -2.90 -0.45; O 1.06 2.76 -0.24; O 2.06 -1.67 1.38; O -2.27 -0.24 -2.19; O 2.19 -1.86 -1.48; O 0.03 -0.09 3.36; O -3.04 -1.55 0.36; In 1.67 -0.42 -3.04", "its_own_atoms'_wavenumbers_cm⁻¹": [278, 207, 172], "formation_energy_eV": {"r²SCAN": 1.74, "HSE06": 1.88, "DD-PBE0": 2.18, "HISS": 2.07, "HSE06, relaxed": 1.88}, "of_which_the_images'_correction_in_r²SCAN_eV": 0.1, "to_add_for_a_free_energy_eV": {"against": "1 bar of Cl₂ and 0.2 bar of O₂"}}, {"charge": "−1", "starting_structures": "42, of which 27 shared their charge with a band, or had no bond to hold it", "it_is": "a chloride ion, with two electrons trapped near it", "its_anions": [{"atom": "Cl", "its_metals_(and_how_many_O_each_has)": "Ga at 2.25 Å (3 O), In at 2.64 Å (5 O), In at 2.74 Å (4 O)", "Bader_charge_e": -0.62}], "trapped_electrons": {"of_the_highest_filled_level": "In with 4 O has 19% (and gains 0.56 e), Ga with 3 O has 17% (and gains 0.60 e)", "closest_of_those_metals": "In–Ga at 2.60 Å, against 3.21 in the perfect film"}, "from_the_chosen_site_Å": 0.44, "film's_change": {"furthest_move": "O by 2.49 Å", "move_over_0.5_Å": "8 O, 1 Ga and 4 In", "bonds_broken": "7 In–O and 4 Ga–O", "bonds_made": "6 In–O and 1 Ga–O"}, "atoms_within_3.5_Å_xyz": "Cl 0.00 0.00 0.00; Ga -1.27 -1.79 0.49; In -0.27 1.71 1.99; In -1.73 1.57 -1.43; O -1.35 2.49 0.39; O 2.08 -1.48 1.44; O -0.36 -2.85 -0.60; O 1.13 2.79 -0.47; Ga 2.13 1.79 -1.60; O -2.22 -0.25 -2.32; O 2.33 -1.76 -1.39; O 0.01 0.06 3.34; O -2.54 0.73 2.15; O -3.06 -1.57 0.23", "its_own_atoms'_wavenumbers_cm⁻¹": [300, 219, 181], "trapped_electrons'_Kohn–Sham_level_from_the_conduction_edge_eV": {"r²SCAN": -0.69, "HSE06": -1.32, "DD-PBE0": -2.02, "HISS": -1.95, "HSE06, relaxed": -1.38}, "formation_energy_eV": {"r²SCAN": 2.97, "HSE06": 2.88, "DD-PBE0": 2.54, "HISS": 2.55, "HSE06, relaxed": 2.83}, "of_which_the_images'_correction_in_r²SCAN_eV": 0.04, "to_add_for_a_free_energy_eV": {"against": "1 bar of Cl₂ and 0.2 bar of O₂"}}], "between_the_charges'_forms_in_r²SCAN_Å": {"+1 and −1": 0.2}, "levels_from_the_conduction_edge_eV": {"(+1/−1)": {"r²SCAN": 0.62, "HSE06": 0.5, "DD-PBE0": 0.18, "HISS": 0.24, "HSE06, relaxed": 0.48}}, "stablest_of_these_charges_at_the_conduction_edge,_before_any_hop": {"r²SCAN": "+1", "HSE06": "+1", "DD-PBE0": "+1", "HISS": "+1", "HSE06, relaxed": "+1"}, "those_methods_agree_on_it": true, "formation_energy_of_this_site's_bare_vacancy,_before_any_settling_elsewhere,_by_charge_eV": {"+2": {"r²SCAN": 2.55, "HSE06": 2.76, "DD-PBE0": 3.44, "HISS": 4.09, "HSE06, relaxed": 2.79}, "0": {"r²SCAN": 3.79, "HSE06": 3.77, "DD-PBE0": 3.84, "HISS": 4.52}}, "energy_of_filling_it_from_½Cl₂,_with_electrons_at_the_conduction_edge_eV": {"from charge 0 to +1": {"r²SCAN": -2.05, "HSE06": -1.89, "DD-PBE0": -1.67, "HISS": -2.44}, "from charge +2 to +1": {"r²SCAN": -0.81, "HSE06": -0.88, "DD-PBE0": -1.26, "HISS": -2.01, "HSE06, relaxed": -0.91}}, "if_it_parts_into_that_vacancy_and_a_distant_ion": {"added_ions_compared_in_this_cell": 1, "formation_energy_of_the_lowest_at_−1_eV": {"r²SCAN": -0.12, "HSE06": 0.08, "DD-PBE0": -0.27, "HISS": -0.51, "HSE06, relaxed": 0.04}, "its_sum_with_the_neutral_vacancy's_eV": {"r²SCAN": 3.66, "HSE06": 3.85, "DD-PBE0": 3.57, "HISS": 4.01}, "that_sum_over_the_searched_form_at_−1_eV": {"r²SCAN": 0.69, "HSE06": 0.98, "DD-PBE0": 1.04, "HISS": 1.46}, "level_(+1/−1)_with_that_sum,_from_the_conduction_edge_eV": {"r²SCAN": 0.96, "HSE06": 0.99, "DD-PBE0": 0.7, "HISS": 0.97}, "note": "The bare vacancy is shallow in r²SCAN, so the band may take its electrons."}, "notes": ["At charge +1, the film doesn't go back once the defect is undone, but in r²SCAN stays 1.01 eV over where it began.", "At charge −1, the film doesn't go back once the defect is undone, but in r²SCAN stays 0.90 eV over where it began.", "In r²SCAN, HSE06, DD-PBE0, HISS and relaxed HSE06 it's a shallow donor here, unless the ion can leave its site behind, and this form at −1 is at most metastable."], "note_on_the_runs": "A run of rough relaxations has up to four, with the time of all and the steps of the longest.", "run_times": ["rough r²SCAN relaxations of a search, in our DFT code, 34 runs (180 atoms): 117 to 2,449 s each on 4 vCPUs (AMD EPYC, Intel Xeon).", "relaxations with a learned potential, and not DFT (180 atoms): 9 s on one shared H100.", "r²SCAN relaxation and single point, in our DFT code, 4 runs (180 atoms): 204 to 497 s each on 8 vCPUs (AMD EPYC, Intel Xeon).", "single points in HSE06, DD-PBE0, HISS, with the search for lower states, in our DFT code, 2 runs (180 atoms): 42 to 44 s each on one H100.", "HSE06 relaxation and single point, in our DFT code, 2 runs (180 atoms): 26 to 27 s each on one H100.", "r²SCAN force constants by finite differences, in our DFT code, 3 runs (180 atoms): 189 to 265 s each on 8 vCPUs (AMD EPYC, Intel Xeon).", "the molecule Cl₂ in each method, with its modes, in our DFT code (2 atoms): 215 s on 8 vCPUs (AMD EPYC 9755).", "the molecule O₂ in each method, in our DFT code (2 atoms): 43 s on one H200.", "rough r²SCAN relaxations of a search, in our DFT code (180 atoms): 9 s on one H200.", "r²SCAN relaxation and single point, in our DFT code (180 atoms): 24 s on one H200.", "single points in HSE06, DD-PBE0, HISS, with the search for lower states, in our DFT code (180 atoms): 54 s on one H200.", "HSE06 relaxation and single point, in our DFT code (180 atoms): 24 s on one H200.", "single points in r²SCAN, HSE06, DD-PBE0, HISS, with the search for lower states, in our DFT code (180 atoms): 154 s on one H200.", "single points in HSE06, with the search for lower states, in our DFT code (180 atoms): 47 s on one H200."]}